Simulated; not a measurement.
{"material": "SnSb₂Te₄ on Bi₂Se₃", "family": "stacked monolayers of unlike semiconductors", "design": {"first": "Bi2Se3", "second": "SnSb2Te4"}, "what": "The band offsets of one monolayer on another. The barrier for an electron is the second sheet's conduction edge less the first's, and for a hole the first's valence edge less the second's. Where a sheet's two faces are of different elements, the one named last faces the other sheet. A polar sheet's free structure may be given either way up. No sheet's stability was tested. Structures are Cartesian, in Å.", "method": "The programs are VASP 6.6.1 (our patched build r9) and our DFT code, both without spin polarisation. Each free sheet is relaxed in r²SCAN+rVV10 in VASP, within its structure type, after a rough relaxation in PBEsol. Its band edges against the vacuum are from HSE06 in VASP, plus a shift by spin–orbit coupling. Its r²SCAN edges, which are given for comparison, are also VASP's, without the coupling. For Bi₂Se₃, the spin–orbit shift is the difference between HSE06's bands with and without the coupling, in our DFT code. That sheet's bands are then interpolated onto a finer k-mesh, with the help of r²SCAN's bands with the coupling, also from our DFT code. For SnSb₂Te₄, the spin–orbit shift is from r²SCAN in VASP. A slightly strained common cell gives the spacing, the binding and the dipole that joining makes, which is added to the offsets. The stack is relaxed in r²SCAN+rVV10 in VASP, with no dipole correction. Its binding and dipole are from single points in r²SCAN+rVV10 in our DFT code, with a dipole correction and without spin–orbit coupling. The common cell stands for a twisted or incommensurate stack, on which the spacing and binding depend. The sheets' mixing of states and screening of each other are left out, as are excitons, and an alloy is one ordered cell. The check against measurements used only VASP, with spin–orbit shifts from r²SCAN, so the steps in our DFT code are untested against measurement.", "check_against_measurements": {"summary": "No barrier for electrons was scored against a measurement in this family. Five between dichalcogenides of Mo, W or Pt were missed by 0.07 eV on average (Baranowski 2017, Li 2021, Catanzaro 2023, Zhao 2024, Zhang 2025). The one that was found for another sheet, from MoS₂ into BN, is converted from two measurements for holes that disagree (Xing 2020, Huberich 2026), and the calculation is 1.3 eV under their mean. The barrier for holes failed its check, mostly through doubtful measurements that it missed by up to 2.8 eV, as from WSe₂ into SnS₂ (Zribi 2019). It was 0.4 to 0.5 eV too small into BN from three dichalcogenides (Ulstrup 2019, Sushko 2020, Magorrian 2022), and 0.4 too large from MoSe₂ into PbI₂ (Xiao 2020). From WS₂ into GaS it is 0.97 eV, against 0.58 for stoichiometric GaS and 0.92 for a sulphur-poor film (Lu 2021). The least change below is a guess from those misses. No binding energy was checked.", "properties": {"barrier for electrons": {"bar": "unchecked", "least_change_taken_as_resolved": "0.6 eV"}}, "failed": {"barrier for holes": "an error in a change of 1.12 eV, against a bar of 0.35 and 1.07 for predicting no change, mostly through three doubtful measurements among nine"}}, "caution": "Some of these results are doubtful; see the notes after them.", "first": {"name": "Bi2Se3", "formula": "Bi2Se3", "structure_type": "five planes, like Bi₂Te₃", "edges_against_the_facing_vacuum_eV": {"r2SCAN": {"valence": -6.202, "conduction": -4.97}, "HSE06": {"valence": -6.421, "conduction": -4.964}, "HSE06_with_spin_orbit_shift": {"valence": -6.317, "conduction": -5.525}}, "edges_in_this_cell's_zone": ["0.41 Å⁻¹ from Γ", "Γ"], "gap_eV": 0.792, "least_direct_gap_eV": 1.094, "vacuum_rise_from_far_to_facing_side_eV": -0.0, "before_relaxing": {"symbols": ["Se", "Bi", "Se", "Bi", "Se"], "cell": [[4.23, 0.0, 0.0], [-2.115, 3.663287, 0.0], [0.0, 0.0, 19.64]], "positions": [[0.0, 0.0, 7.0], [0.0, 2.442192, 8.41], [2.115, 1.221096, 9.82], [0.0, 0.0, 11.23], [0.0, 2.442192, 12.64]]}, "relaxed": {"symbols": ["Se", "Bi", "Se", "Bi", "Se"], "cell": [[4.131116, 0.0, 0.0], [-2.065558, 3.577652, 0.0], [0.0, 0.0, 21.00581]], "positions": [[0.0, 0.0, 7.0], [0.0, 2.385101, 8.558279], [2.065558, 1.192551, 10.502905], [-0.0, 0.0, 12.447531], [0.0, 2.385101, 14.00581]]}}, "second": {"name": "SnSb2Te4", "formula": "SnSb2Te4", "structure_type": "seven planes, like GeBi₂Te₄", "edges_against_the_facing_vacuum_eV": {"r2SCAN": {"valence": -5.018, "conduction": -4.162}, "HSE06": {"valence": -5.117, "conduction": -4.16}, "HSE06_with_spin_orbit_shift": {"valence": -5.003, "conduction": -4.419}}, "edges_in_this_cell's_zone": ["0.12 Å⁻¹ from Γ", "Γ"], "gap_eV": 0.585, "least_direct_gap_eV": 0.7, "vacuum_rise_from_far_to_facing_side_eV": 0.0, "before_relaxing": {"symbols": ["Sn", "Te", "Te", "Sb", "Sb", "Te", "Te"], "cell": [[4.36111, 0.0, 0.0], [-2.180555, 3.776832, 0.0], [0.0, 0.0, 25.060336]], "positions": [[0.0, 0.0, 12.530168], [0.0, 2.517888, 10.63714], [2.180555, 1.258944, 14.423196], [2.180555, 1.258944, 8.655442], [-0.0, 2.517888, 16.404894], [0.0, 0.0, 7.0], [0.0, 0.0, 18.060336]]}, "relaxed": {"symbols": ["Sn", "Te", "Te", "Sb", "Sb", "Te", "Te"], "cell": [[4.321106, 0.0, 0.0], [-2.160553, 3.742188, 0.0], [0.0, 0.0, 25.060537]], "positions": [[0.0, 0.0, 12.530268], [-0.0, 2.494792, 10.636823], [2.160553, 1.247396, 14.423714], [2.160553, 1.247396, 8.658553], [-0.0, 2.494792, 16.401983], [0.0, 0.0, 7.0], [0.0, 0.0, 18.060537]]}}, "alignment": "type III by the free sheets, with the conduction edge of Bi₂Se₃ 0.52 eV below the valence edge of SnSb₂Te₄. The dipole would part those edges by 0.20 eV, but it includes electrons that cross between the sheets, which can't open a gap", "barriers_from_first_into_second_eV": {"electron": 0.389, "hole": -0.597}, "stack": {"principal_strains": [[0.0233, 0.0233], [-0.0217, -0.0217]], "spacing_A": 3.404, "rigid_binding_meV_per_A2": 15.66, "rise_of_second_sheet_by_the_dipole_eV": -0.717, "before_relaxing": {"symbols": ["Se", "Bi", "Se", "Bi", "Se", "Se", "Bi", "Se", "Bi", "Se", "Se", "Bi", "Se", "Bi", "Se", "Se", "Bi", "Se", "Bi", "Se", "Se", "Bi", "Se", "Bi", "Se", "Se", "Bi", "Se", "Bi", "Se", "Se", "Bi", "Se", "Bi", "Se", "Sn", "Te", "Te", "Sb", "Sb", "Te", "Te", "Sn", "Te", "Te", "Sb", "Sb", "Te", "Te", "Sn", "Te", "Te", "Sb", "Sb", "Te", "Te", "Sn", "Te", "Te", "Sb", "Sb", "Te", "Te", "Sn", "Te", "Te", "Sb", "Sb", "Te", "Te", "Sn", "Te", "Te", "Sb", "Sb", "Te", "Te", "Sn", "Te", "Te", "Sb", "Sb", "Te", "Te"], "cell": [[11.184064, 0.0, 0.0], [-5.592032, 9.685683, 0.0], [0.0, 0.0, 35.495347]], "positions": [[7.189755, 1.383669, 7.0], [4.793171, 0.922446, 8.558279], [5.592032, 3.228561, 10.502905], [7.189755, 1.383669, 12.447531], [4.793171, 0.922446, 14.00581], [6.390894, 5.534676, 7.0], [3.994309, 5.073453, 8.558279], [4.79317, 7.379568, 10.502905], [6.390894, 5.534676, 12.447531], [3.994309, 5.073453, 14.00581], [3.195447, 2.767338, 7.0], [0.798862, 2.306115, 8.558279], [1.597723, 4.61223, 10.502905], [3.195447, 2.767338, 12.447531], [0.798862, 2.306115, 14.00581], [0.0, 0.0, 7.0], [3.195447, 9.22446, 8.558279], [9.58634, 1.844892, 10.502905], [0.0, 0.0, 12.447531], [3.195447, 9.22446, 14.00581], [2.396585, 6.918345, 7.0], [0.0, 6.457122, 8.558279], [0.798861, 8.763237, 10.502905], [2.396585, 6.918345, 12.447531], [0.0, 6.457122, 14.00581], [-0.798862, 4.151007, 7.0], [7.988617, 3.689784, 8.558279], [-2.396586, 5.995899, 10.502905], [-0.798862, 4.151007, 12.447531], [7.988617, 3.689784, 14.00581], [-1.597723, 8.302014, 7.0], [-3.994308, 7.840791, 8.558279], [2.396585, 0.461223, 10.502905], [-1.597723, 8.302014, 12.447531], [-3.994308, 7.840791, 14.00581], [1.907723, 8.472014, 22.965079], [2.706585, 6.165899, 24.858524], [0.31, 6.627122, 21.071633], [0.31, 6.627122, 26.836794], [2.706585, 6.165899, 19.093364], [1.907723, 8.472014, 28.495347], [1.907723, 8.472014, 17.43481], [5.10317, 5.704676, 22.965079], [5.902032, 3.398561, 24.858524], [3.505447, 3.859784, 21.071633], [3.505447, 3.859784, 26.836794], [5.902032, 3.398561, 19.093364], [5.10317, 5.704676, 28.495347], [5.10317, 5.704676, 17.43481], [8.298617, 2.937338, 22.965079], [9.097479, 0.631223, 24.858524], [6.700894, 1.092446, 21.071633], [6.700894, 1.092446, 26.836794], [9.097479, 0.631223, 19.093364], [8.298617, 2.937338, 28.495347], [8.298617, 2.937338, 17.43481], [-2.086585, 7.088345, 22.965079], [-1.287723, 4.78223, 24.858524], [7.499755, 5.243453, 21.071633], [7.499755, 5.243453, 26.836794], [-1.287723, 4.78223, 19.093364], [-2.086585, 7.088345, 28.495347], [-2.086585, 7.088345, 17.43481], [1.108862, 4.321007, 22.965079], [1.907723, 2.014892, 24.858524], [-0.488862, 2.476115, 21.071633], [-0.488862, 2.476115, 26.836794], [1.907723, 2.014892, 19.093364], [1.108862, 4.321007, 28.495347], [1.108862, 4.321007, 17.43481], [4.304309, 1.553669, 22.965079], [-0.488862, 8.933237, 24.858524], [-2.885447, 9.39446, 21.071633], [-2.885447, 9.39446, 26.836794], [-0.488862, 8.933237, 19.093364], [4.304309, 1.553669, 28.495347], [4.304309, 1.553669, 17.43481], [0.31, 0.17, 22.965079], [6.700894, 7.549568, 24.858524], [4.304309, 8.010791, 21.071633], [4.304309, 8.010791, 26.836794], [6.700894, 7.549568, 19.093364], [0.31, 0.17, 28.495347], [0.31, 0.17, 17.43481]]}, "relaxed": {"symbols": ["Se", "Bi", "Se", "Bi", "Se", "Se", "Bi", "Se", "Bi", "Se", "Se", "Bi", "Se", "Bi", "Se", "Se", "Bi", "Se", "Bi", "Se", "Se", "Bi", "Se", "Bi", "Se", "Se", "Bi", "Se", "Bi", "Se", "Se", "Bi", "Se", "Bi", "Se", "Sn", "Te", "Te", "Sb", "Sb", "Te", "Te", "Sn", "Te", "Te", "Sb", "Sb", "Te", "Te", "Sn", "Te", "Te", "Sb", "Sb", "Te", "Te", "Sn", "Te", "Te", "Sb", "Sb", "Te", "Te", "Sn", "Te", "Te", "Sb", "Sb", "Te", "Te", "Sn", "Te", "Te", "Sb", "Sb", "Te", "Te", "Sn", "Te", "Te", "Sb", "Sb", "Te", "Te"], "cell": [[11.184064, 0.0, 0.0], [-5.592032, 9.685683, 0.0], [0.0, 0.0, 35.489465]], "positions": [[7.190954, 1.385535, 7.002056], [4.790171, 0.925562, 8.504504], [5.588893, 3.226425, 10.410062], [7.19847, 1.378885, 12.271263], [4.813796, 0.898732, 13.780222], [6.385722, 5.534623, 7.001416], [3.999696, 5.076255, 8.500955], [4.78213, 7.386756, 10.40072], [6.38444, 5.547957, 12.286804], [3.971742, 5.054546, 13.809299], [3.195705, 2.766057, 7.001364], [0.799943, 2.30182, 8.501806], [1.600018, 4.613011, 10.427619], [3.183703, 2.765675, 12.288708], [0.7956, 2.299539, 13.834021], [0.001553, 0.001893, 7.000156], [3.195793, 9.224867, 8.504301], [9.593487, 1.855119, 10.407066], [0.004666, 0.00073, 12.308529], [3.220214, 9.237969, 13.81899], [2.392623, 6.918824, 7.0], [-0.002721, 6.458126, 8.491856], [0.800661, 8.764886, 10.418035], [2.391115, 6.917795, 12.307416], [0.005643, 6.460834, 13.842717], [-0.796494, 4.154299, 7.000093], [7.988041, 3.685938, 8.503268], [-2.403542, 5.987716, 10.414753], [-0.788985, 4.158549, 12.302638], [7.971095, 3.719955, 13.78101], [-1.595362, 8.295785, 7.000169], [-3.996066, 7.842334, 8.506631], [2.404644, 0.453522, 10.40089], [-1.598658, 8.287359, 12.299021], [-4.003558, 7.842525, 13.835332], [1.914856, 8.473674, 22.861777], [2.706558, 6.163888, 24.783626], [0.313048, 6.62781, 20.927147], [0.309566, 6.627218, 26.788045], [2.700203, 6.165278, 18.915334], [1.908173, 8.470304, 28.486927], [1.883392, 8.46842, 17.21418], [5.103765, 5.709154, 22.852925], [5.90345, 3.397943, 24.79192], [3.502454, 3.860852, 20.93514], [3.511032, 3.858558, 26.784752], [5.902483, 3.404362, 18.954466], [5.103764, 5.705748, 28.487963], [5.133659, 5.722249, 17.223495], [8.300483, 2.940345, 22.850315], [9.094194, 0.630434, 24.786936], [6.69919, 1.088814, 20.936984], [6.7001, 1.096295, 26.784853], [9.102, 0.620383, 18.926386], [8.299381, 2.936985, 28.489445], [8.309087, 2.901699, 17.248072], [-2.088716, 7.094544, 22.864061], [-1.286748, 4.781479, 24.784771], [7.510447, 5.248978, 20.941533], [7.497488, 5.2381, 26.785809], [-1.277429, 4.786751, 18.920747], [-2.08624, 7.089723, 28.486529], [-2.091977, 7.08398, 17.201051], [1.107945, 4.316101, 22.859097], [1.9066, 2.018337, 24.784914], [-0.500773, 2.475099, 20.943402], [-0.488918, 2.477199, 26.789176], [1.897673, 2.020836, 18.919224], [1.107958, 4.320781, 28.485047], [1.119173, 4.325715, 17.196897], [4.301065, 1.54828, 22.851018], [-0.48849, 8.935845, 24.787195], [-2.885621, 9.403729, 20.953034], [-2.883077, 9.394817, 26.790211], [-0.491536, 8.922256, 18.927224], [4.302511, 1.553843, 28.489465], [4.285144, 1.580192, 17.250218], [0.311372, 0.166955, 22.856291], [6.702909, 7.548163, 24.785142], [4.308405, 7.998423, 20.95306], [4.301414, 8.01107, 26.790489], [6.705696, 7.55378, 18.906448], [0.309388, 0.16939, 28.487397], [0.307617, 0.163575, 17.197898]]}}, "notes_on_the_results": {"warnings": ["Whatever its alignment is said to be, the junction has next to no gap, by HSE06's or r²SCAN's edges or at the k-points of the strained stack. Electrons can then cross between the sheets, which the stack's coarse k-mesh counts badly, so the dipole, the barriers and the type of alignment are unreliable.", "Bi₂Se₃ isn't polar when free, but distorts in the stack. By our DFT code's single point on that sheet alone, the vacuum level then rises by 0.07 eV across it (12% of the smaller gap), from the first sheet's side to the second's. The dipole and the barriers leave that step out."]}, "run_times": ["HSE06 bands of a free sheet in our DFT code, on 12×12 k-points (5 atoms): 28 s on 16 vCPUs (Intel Xeon).", "HSE06 bands of a free sheet with spin–orbit coupling in our DFT code, on 12×12 k-points (5 atoms): 960 s on 16 vCPUs (Intel Xeon).", "r²SCAN bands of a free sheet with spin–orbit coupling in our DFT code, on 24×24 k-points (5 atoms): 79 s on 16 vCPUs (Intel Xeon).", "single point in r²SCAN+rVV10, in our DFT code, 2 runs (49 to 84 atoms): 20 to 122 s each on 16 vCPUs (AMD EPYC, Intel Xeon).", "single point in r²SCAN+rVV10, in our DFT code (35 atoms): 28 s on 8 vCPUs (AMD EPYC)."]}